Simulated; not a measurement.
{"material": "amorphous SiO₂/largely crystalline HfO₂ with an oxide layer of 75% W and 25% Nb", "family": "dipole layers between amorphous silica and largely crystalline hafnia", "design": {"dopant": "W", "codopant": "Nb", "share": 25}, "added_cations_1e14_per_cm2": {"Nb": 1.81, "W": 5.44}, "method": "Learned potentials made this structure. NEP89 quenched the two films, and PET-MAD relaxed them, and then, with every mass set to 25 u, melted the middle of the stack at 5000 K, held it at 3200 K for 4.5 ps, cooled it to 1400 K in 9 ps and then to 100 K, and relaxed it. r²SCAN at 500 eV (PAW, Γ point, dipole correction) then relaxed it for up to 12 steps, towards 0.12 eV/Å. Atoms tagged 0 stayed where the potentials put them, and those tagged 2 moved as one body. The undoped stacks' and crystalline oxides' values were calculated beforehand in the DFT code, with the same PAW files. A threshold shift is the vacuum step of a blank, which is the same stack with a layer of HfO₂, less this stack's.", "check_against_measurements": "This method missed its check: for six elements, differences between mean shifts were 0.32 V off, where 0.25 was allowed and predicting no change gives 0.44. That supports a large change's direction, and not its size. The other quantities are unchecked. No measured shift was compared for Nb. No measured shift was compared for W.", "limits": "There is no silicon channel, gate metal or fixed charge, and the layer was put at the interface by hand. The potentials have no explicit long-range electrostatics. PET-MAD's energies favour large dipoles more than r²SCAN's do, so it probably exaggerates differences between layers. The slab's free faces can set its gap. The melt's height is fixed by an assumed volume for each oxide, which the added thickness mostly repeats.", "note": "This is one small glass. Its step scatters from glass to glass by 0.6 to 1.2 V, depending on the layer, so only the mean of many is a prediction. A state's shares are as the DFT code divides it among the atoms, and another division would give other shares.", "zero_of_the_shifts": "The blank only adds HfO₂ to HfO₂, which should shift nothing, yet its vacuum step lies 0.26 ± 0.05 V from that of the stack with no layer, for an unknown cause. So the zero of these shifts is unsure by about that much, and those from the blank were mostly more negative than the measured ones. This layer's mean shift is negative from the blank and positive from the stack with no layer, so the calculation doesn't show which way it moves a threshold.", "threshold_shift_of_all_cells_V": {"mean": -0.154, "standard_error": 0.077, "cells": 127, "mean_from_the_stack_with_no_layer": 0.11}, "r2SCAN": {"vacuum_step_hafnia_less_silica_eV": -1.074, "slab_gap_eV": 2.814, "highest_filled_state_shares": {"Si": 0.0, "O": 0.95, "Hf": 0.05, "W": 0.0, "Nb": 0.0}, "lowest_empty_state_shares": {"Si": 0.01, "O": 0.37, "Hf": 0.03, "W": 0.55, "Nb": 0.03}, "threshold_shift_V": -1.231, "largest_force_left_eV_per_angstrom": 0.403, "dopants": {"Nb": {"effective_coordination_number": 5.13, "oxygen_bond_angstrom": 1.951, "share_of_its_oxygens_on_Si": 0.09, "share_of_its_oxygens_on_Hf": 0.73}, "W": {"effective_coordination_number": 4.67, "oxygen_bond_angstrom": 1.847, "share_of_its_oxygens_on_Si": 0.18, "share_of_its_oxygens_on_Hf": 0.54}}, "Si_O_Si_bridges": 44, "oxygens_on_one_Si": 8, "O_O_bonds": 0}, "structure_from_the_learned_potentials": {"cell_angstrom": [10.5, 10.5, 30.0], "elements": "Si O Si Si Si O O Si O O Si O O O O O Si O Si O O O O Si O Si Si O O O O Si O O O Si Si Si O O O Si Si Si Si O Si O O O O O O Si O O Si O O O O O O O O O Si O O Si O O Hf Hf O O O O Hf O Hf O O O O O O O Hf O O O O Hf Hf O O O Hf Hf O O Hf Hf O O O Hf O O O O O O O Hf Hf O Hf O O O O O O O O Hf O Hf O Hf Hf O O Hf O Hf O Hf O Hf Hf O W O O O O O Nb O O Nb O W O O W O O O O O O O O W W O O O O W O", "tags": "0001010000011000011101010110001101000011101101101010110000110100111010112122212111221112112122221221222122112211222122111122111212112112212211111111111111111111111111111111111", "positions_angstrom": [[4.517, 4.554, 5.991], [3.075, 4.313, 6.684], [4.161, 9.939, 6.008], [7.162, 4.301, 12.656], [8.043, 7.101, 6.074], [3.984, 0.826, 10.093], [4.951, 3.144, 5.335], [3.866, 0.668, 8.489], [1.1, 3.578, 8.351], [8.564, 9.489, 8.44], [5.426, 1.963, 6.352], [10.344, 9.43, 10.209], [9.92, 10.11, 12.747], [9.339, 2.092, 8.079], [1.422, 2.11, 6.244], [8.844, 5.83, 5.477], [1.598, 0.598, 6.824], [5.392, 10.327, 18.321], [3.071, 1.146, 11.42], [9.295, 7.476, 12.734], [9.036, 8.365, 6.136], [4.17, 5.205, 11.431], [6.899, 2.22, 6.917], [9.344, 3.045, 14.232], [2.257, 0.732, 8.303], [4.908, 6.579, 10.956], [9.016, 8.622, 9.751], [7.51, 6.721, 7.571], [4.508, 1.939, 7.706], [8.569, 0.456, 6.182], [9.397, 6.987, 10.02], [8.471, 7.001, 11.405], [5.689, 4.797, 7.098], [4.137, 1.873, 17.453], [2.621, 10.382, 5.789], [6.006, 6.187, 7.87], [9.541, 4.578, 6.193], [8.461, 1.982, 6.698], [3.667, 7.641, 10.718], [5.688, 6.288, 9.526], [7.761, 8.426, 10.827], [9.264, 9.726, 6.972], [4.039, 4.059, 12.615], [6.235, 8.078, 13.75], [1.624, 3.633, 6.798], [1.448, 0.896, 11.306], [10.474, 0.121, 11.292], [5.227, 0.574, 5.537], [5.617, 4.073, 13.099], [0.638, 4.596, 5.934], [7.526, 3.107, 11.591], [5.017, 7.252, 7.149], [7.555, 5.699, 11.825], [9.057, 8.934, 13.448], [9.304, 4.631, 7.826], [4.519, 5.859, 5.0], [5.155, 7.275, 5.523], [0.322, 10.137, 7.017], [8.115, 4.117, 13.982], [9.872, 9.637, 17.662], [6.736, 7.377, 5.139], [7.444, 9.145, 13.445], [4.384, 8.617, 5.102], [4.37, 9.854, 7.648], [0.926, 6.169, 14.474], [9.748, 3.625, 10.283], [9.042, 2.592, 11.321], [8.979, 3.137, 5.676], [9.569, 8.96, 15.024], [10.008, 3.449, 8.711], [3.537, 2.592, 12.004], [9.749, 2.514, 12.763], [3.779, 2.93, 23.48], [2.06, 6.839, 20.852], [9.022, 1.519, 22.994], [3.781, 1.557, 24.954], [2.032, 4.048, 23.178], [3.72, 7.954, 21.38], [0.28, 2.933, 23.475], [7.332, 2.734, 21.306], [5.552, 1.455, 20.835], [1.025, 5.27, 19.968], [5.528, 1.519, 22.994], [3.777, 6.817, 24.925], [10.485, 0.276, 20.892], [0.021, 7.362, 18.413], [3.205, 4.463, 18.402], [2.034, 9.304, 23.166], [5.167, 6.424, 20.841], [0.671, 4.732, 16.954], [7.28, 4.378, 24.998], [0.365, 7.865, 21.302], [3.776, 4.375, 25.0], [0.283, 8.188, 23.446], [5.528, 5.526, 24.564], [9.028, 4.045, 23.183], [0.654, 1.175, 16.8], [3.785, 9.614, 24.984], [9.032, 0.263, 24.572], [10.371, 9.083, 19.809], [5.527, 4.045, 23.188], [0.282, 4.378, 24.993], [7.282, 8.184, 23.45], [2.405, 3.741, 20.12], [0.279, 6.817, 24.918], [5.525, 6.772, 22.972], [9.154, 3.884, 19.735], [7.238, 6.414, 16.487], [5.537, 9.302, 23.169], [2.032, 6.777, 22.968], [5.15, 8.884, 14.625], [2.919, 5.793, 16.207], [7.277, 1.56, 24.955], [0.284, 9.615, 24.984], [0.281, 1.559, 24.945], [9.282, 2.056, 20.788], [3.784, 8.185, 23.448], [7.277, 6.818, 24.926], [7.121, 4.206, 19.557], [3.485, 5.284, 21.082], [7.084, 0.281, 20.282], [4.009, 0.117, 20.585], [9.024, 6.774, 22.968], [7.286, 9.614, 24.989], [8.972, 1.917, 15.322], [8.448, 8.566, 20.028], [5.669, 8.217, 19.808], [2.031, 5.526, 24.556], [2.962, 10.016, 17.469], [7.277, 2.931, 23.481], [0.59, 2.779, 21.33], [3.475, 8.899, 15.716], [9.029, 5.525, 24.559], [2.039, 1.93, 19.244], [6.877, 5.467, 21.028], [5.534, 0.263, 24.573], [2.035, 1.521, 22.992], [10.084, 5.316, 18.439], [9.032, 9.302, 23.167], [2.035, 0.263, 24.57], [9.521, 1.543, 18.855], [2.051, 0.839, 20.884], [3.799, 9.111, 19.105], [5.448, 5.569, 19.005], [10.268, 8.173, 16.576], [3.568, 10.351, 12.356], [8.051, 5.31, 18.027], [5.73, 2.662, 19.256], [9.307, 1.127, 10.734], [1.906, 9.439, 19.837], [9.116, 1.201, 17.13], [2.956, 7.898, 13.9], [3.633, 2.575, 21.334], [7.057, 9.224, 19.019], [7.582, 0.099, 17.455], [2.47, 1.337, 16.654], [7.229, 8.052, 17.48], [0.248, 3.667, 14.673], [5.97, 1.438, 17.389], [5.888, 1.254, 15.7], [4.349, 7.819, 17.187], [2.967, 4.463, 13.769], [5.471, 5.399, 16.583], [9.348, 6.644, 16.251], [2.876, 0.366, 15.183], [1.467, 8.205, 16.155], [6.872, 6.847, 14.567], [4.072, 5.893, 17.661], [1.629, 4.799, 15.193], [5.483, 7.464, 12.321], [3.17, 7.044, 19.088], [7.512, 2.545, 17.478], [1.464, 8.633, 11.872], [3.096, 8.569, 12.261], [2.447, 2.95, 15.925]]}, "structure_after_r2SCAN": {"cell_angstrom": [10.5, 10.5, 30.0], "elements": "Si O Si Si Si O O Si O O Si O O O O O Si O Si O O O O Si O Si Si O O O O Si O O O Si Si Si O O O Si Si Si Si O Si O O O O O O Si O O Si O O O O O O O O O Si O O Si O O Hf Hf O O O O Hf O Hf O O O O O O O Hf O O O O Hf Hf O O O Hf Hf O O Hf Hf O O O Hf O O O O O O O Hf Hf O Hf O O O O O O O O Hf O Hf O Hf Hf O O Hf O Hf O Hf O Hf Hf O W O O O O O Nb O O Nb O W O O W O O O O O O O O W W O O O O W O", "tags": "0001010000011000011101010110001101000011101101101010110000110100111010112122212111221112112122221221222122112211222122111122111212112112212211111111111111111111111111111111111", "positions_angstrom": [[4.517, 4.554, 5.991], [3.075, 4.313, 6.684], [4.161, 9.939, 6.008], [7.505, 4.234, 12.685], [8.043, 7.101, 6.074], [4.113, 0.729, 10.057], [4.951, 3.144, 5.335], [3.866, 0.668, 8.489], [1.1, 3.578, 8.351], [8.564, 9.489, 8.44], [5.426, 1.963, 6.352], [10.5, 9.419, 10.097], [10.133, 10.091, 12.666], [9.339, 2.092, 8.079], [1.422, 2.11, 6.244], [8.844, 5.83, 5.477], [1.598, 0.598, 6.824], [6.05, 10.135, 18.214], [3.29, 1.049, 11.423], [9.593, 7.452, 12.662], [9.036, 8.365, 6.136], [4.42, 5.062, 11.409], [6.899, 2.22, 6.917], [9.73, 2.942, 14.162], [2.257, 0.732, 8.303], [5.096, 6.467, 10.951], [9.156, 8.599, 9.697], [7.51, 6.721, 7.571], [4.508, 1.939, 7.706], [8.569, 0.456, 6.182], [9.623, 6.975, 9.922], [8.765, 6.929, 11.351], [5.689, 4.797, 7.098], [4.766, 1.57, 17.053], [2.621, 10.382, 5.789], [6.006, 6.187, 7.87], [9.541, 4.578, 6.193], [8.461, 1.982, 6.698], [3.833, 7.504, 10.716], [5.81, 6.217, 9.504], [7.965, 8.326, 10.809], [9.264, 9.726, 6.972], [4.408, 3.903, 12.568], [6.527, 7.969, 13.598], [1.624, 3.633, 6.798], [1.666, 0.849, 11.271], [10.697, 0.074, 11.214], [5.227, 0.574, 5.537], [5.953, 4.035, 13.098], [0.638, 4.596, 5.934], [7.766, 2.965, 11.688], [5.017, 7.252, 7.149], [7.94, 5.578, 11.797], [9.303, 8.903, 13.384], [9.304, 4.631, 7.826], [4.519, 5.859, 5.0], [5.155, 7.275, 5.523], [0.322, 10.137, 7.017], [8.477, 4.042, 14.017], [10.268, 9.406, 17.637], [6.736, 7.377, 5.139], [7.695, 9.085, 13.335], [4.384, 8.617, 5.102], [4.37, 9.854, 7.648], [1.381, 5.909, 14.22], [9.812, 3.66, 10.269], [9.275, 2.543, 11.306], [8.979, 3.137, 5.676], [9.811, 8.955, 14.956], [10.008, 3.449, 8.711], [3.88, 2.458, 11.963], [10.133, 2.554, 12.653], [4.481, 2.594, 23.122], [2.74, 6.572, 20.527], [9.724, 1.183, 22.636], [4.483, 1.221, 24.596], [2.734, 3.711, 22.819], [4.449, 7.647, 21.021], [0.982, 2.597, 23.117], [7.941, 2.416, 20.966], [6.235, 1.102, 20.461], [1.712, 4.969, 19.737], [6.23, 1.183, 22.636], [4.479, 6.481, 24.567], [11.107, -0.002, 20.518], [0.391, 7.07, 18.153], [3.857, 4.198, 18.056], [2.736, 8.968, 22.808], [5.879, 6.128, 20.473], [1.239, 4.62, 16.846], [7.982, 4.042, 24.64], [0.99, 7.476, 20.988], [4.478, 4.039, 24.642], [0.985, 7.851, 23.088], [6.23, 5.189, 24.205], [9.73, 3.708, 22.825], [1.151, 0.721, 16.484], [4.488, 9.277, 24.626], [9.735, -0.073, 24.213], [10.95, 8.757, 19.576], [6.23, 3.709, 22.83], [0.984, 4.042, 24.634], [7.984, 7.848, 23.092], [3.106, 3.453, 19.792], [0.981, 6.481, 24.56], [6.227, 6.436, 22.614], [9.742, 3.638, 19.561], [7.799, 6.106, 16.199], [6.239, 8.966, 22.81], [2.734, 6.441, 22.609], [5.384, 8.732, 14.404], [3.398, 5.751, 15.962], [7.979, 1.223, 24.597], [0.986, 9.279, 24.626], [0.984, 1.222, 24.587], [9.888, 1.747, 20.456], [4.486, 7.849, 23.089], [7.979, 6.482, 24.568], [7.716, 3.875, 19.177], [4.197, 4.982, 20.698], [7.949, 0.111, 19.899], [4.626, -0.198, 20.373], [9.726, 6.438, 22.61], [7.988, 9.278, 24.631], [9.404, 1.683, 15.1], [9.006, 8.273, 19.898], [6.407, 7.926, 19.43], [2.733, 5.189, 24.198], [3.526, 9.695, 17.354], [7.979, 2.595, 23.123], [1.312, 2.415, 20.929], [3.815, 8.614, 15.616], [9.731, 5.189, 24.2], [2.72, 1.581, 18.777], [7.537, 5.121, 20.667], [6.237, -0.073, 24.214], [2.738, 1.185, 22.634], [10.661, 5.04, 18.358], [9.734, 8.966, 22.808], [2.737, -0.073, 24.212], [10.167, 1.437, 18.486], [2.668, 0.533, 20.55], [4.485, 8.815, 18.902], [6.138, 5.332, 18.606], [10.5, 7.923, 16.39], [3.771, 10.24, 12.322], [8.699, 4.987, 17.68], [6.252, 2.387, 18.96], [9.546, 1.108, 10.671], [2.534, 9.038, 19.658], [9.746, 0.88, 16.834], [3.166, 7.708, 13.765], [4.29, 2.259, 20.967], [7.799, 8.999, 18.694], [8.114, -0.159, 17.083], [2.986, 1.106, 16.593], [8.189, 7.764, 17.174], [0.625, 3.504, 14.678], [6.595, 1.197, 17.068], [6.571, 1.055, 15.375], [5.06, 7.575, 16.908], [3.374, 4.19, 13.76], [6.003, 5.062, 16.18], [9.823, 6.404, 15.736], [3.362, 0.098, 15.111], [1.701, 8.063, 15.978], [7.226, 6.765, 14.407], [4.684, 5.646, 17.304], [2.057, 4.623, 15.08], [5.812, 7.298, 12.203], [3.812, 6.764, 18.757], [8.065, 2.327, 17.264], [1.614, 8.625, 11.795], [3.244, 8.479, 12.193], [2.816, 2.714, 15.902]]}, "run_times": ["melt and quench of 2 cells with the learned potential PET-MAD, 64 runs (175 atoms): 2,221 to 6,387 s each on 4 vCPUs (AMD EPYC, Intel Xeon).", "r²SCAN relaxation, 128 runs (175 atoms): 112 to 1,471 s each on 16 vCPUs (AMD EPYC, Intel Xeon).", "HSE06 single point, 4 runs (175 atoms): 628 to 1,194 s each on 16 vCPUs (AMD EPYC, Intel Xeon)."]}